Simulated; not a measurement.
{"material": "amorphous Ge₃₄As₃₂Te₃₄", "family": "selector and phase-change alloys", "design": {"base": "Ge", "second": "Te", "second_percent": 34, "third": "As", "third_percent": 32, "fourth": null, "fourth_percent": 0}, "nominal_atomic_percent": {"As": 32.0, "Ge": 34.0, "Te": 34.0}, "method": "One cell of this glass, which learned potentials quenched from the melt and DFT then relaxed. One cell's values scatter about the glass's. The melts were cooled under a load, which was chosen to bring six trial glasses near their measured densities. So fast a quench leaves more disorder than a real glass has, and the composition may really crystallise or unmix. VASP then calculated the cells in r²SCAN+rVV10 at one k-point, without spin. A cell counts as relaxed if no force is over 0.15 eV/Å. A learned potential proposes how the ions follow a strain or a field, and directions in which it slides are pinned. That can leave one cell's modulus a fifth too high. The moduli are Voigt's averages, an upper bound. Neighbours are counted within 0.4 Å of the sum of their covalent radii but not across four-membered rings, and their means are over the atoms. The mean bond length averages each kind of bond's median. The formation energy is from the elements' crystals and molecules, whose runs had their own cutoff and k-meshes, with no correction. The electrons' responses are plain r²SCAN's. The spectrum is of independent electrons on a finer mesh, with the empty bands raised by HSE06's shift. Tauc's line is fitted where α is 100,000 to 400,000 per cm. The index is at 1550 nm, from that spectrum alone. The index leaves out the defects' absorption, below the Tauc gap or under 0.25 eV in r²SCAN. A nearly gapless cell's index can be a fifth from the others'.", "check_against_measurements": {"summary": "Against measurements on chalcogenide films and glasses, this method's mean error, and its root-mean-square error in a change, were: density 3% low and 4% (32 cases, and 1 with no value); Young's modulus 14% low and 20% (32 cases); index 7% high and 11% (18 cases); dielectric constant κ 4% high and 24% (8 cases, and 2 with no value); Tauc gap 22% low and 29% (27 cases). Over amorphous materials of all sorts, they were 1% high and 2% for 50 bond lengths, and 1% high and 13% for 53 coordination numbers. Between like materials the Tauc gap did no better than predicting no change. There were too few cases to judge dielectric constant κ. No formation energy or thermal conductivity was compared.", "properties": {"density": {"bar": "met", "least_change_taken_as_resolved": "10%"}, "Young's modulus": {"bar": "missed, with an error in a change of 20%, against a bar of 13% and 44% for predicting no change", "least_change_taken_as_resolved": "22%"}, "refractive index": {"bar": "missed, with an error in a change of 11%, against a bar of 3.5% and 22% for predicting no change", "least_change_taken_as_resolved": "13%"}, "mean bond length": {"bar": "missed, with an error in a change of 2.7% among films, against a bar of 2% and 22% for predicting no change", "least_change_taken_as_resolved": "4%"}, "mean coordination number": {"bar": "missed, with an error in a change of 13% (15% among films), against a bar of 10% and 69% for predicting no change", "least_change_taken_as_resolved": "17%"}}, "failed": {"Tauc gap, between like materials": "an error in a change of 29%, against a bar of 9% and 24% for predicting no change"}}, "atoms_in_the_cell": {"As": 32, "Ge": 34, "Te": 34}, "density_g_per_cm3": 5.278, "youngs_modulus_gpa": 27.52, "mean_coordination": 3.0, "mean_bond_length_angstrom": 2.583, "formation_energy_ev_per_atom": 0.088, "static_dielectric_constant": 20.486, "refractive_index": 4.509, "tauc_gap_ev": 0.54, "bulk_modulus_gpa": 21.163, "shear_modulus_gpa": 10.723, "electronic_dielectric_constant": 15.149, "hse06_gap_between_levels_at_gamma_ev": 0.749, "failures": [], "structure_from_the_learned_potential": {"cubic_cell_side_angstrom": 14.239, "positions_angstrom": {"As": [[9.352, 3.045, 8.79], [6.519, 11.113, 0.626], [8.786, 10.333, 1.444], [10.257, 1.919, 10.802], [0.385, 7.757, 12.395], [12.126, 8.347, 9.898], [12.771, 4.714, 8.762], [12.866, 10.79, 7.381], [11.349, 7.29, 13.933], [2.56, 7.931, 4.0], [13.527, 3.681, 12.609], [9.917, 11.305, 13.634], [8.033, 7.593, 0.302], [13.384, 9.553, 2.867], [11.406, 6.066, 10.304], [4.221, 5.005, 4.599], [13.746, 11.562, 9.458], [11.213, 12.167, 10.032], [0.666, 11.087, 6.034], [13.66, 0.792, 9.719], [9.507, 10.417, 9.686], [6.048, 6.23, 11.445], [6.687, 5.272, 4.839], [13.675, 3.035, 2.422], [13.618, 4.901, 4.081], [6.411, 10.288, 12.473], [3.073, 6.649, 6.046], [8.202, 5.367, 1.315], [11.206, 12.635, 7.593], [9.323, 7.4, 12.473], [4.806, 7.9, 7.282], [0.868, 5.474, 9.174]], "Ge": [[11.482, 6.057, 3.441], [1.33, 4.441, 11.4], [12.789, 6.05, 12.364], [12.558, 2.883, 10.438], [6.434, 6.077, 7.15], [7.196, 1.868, 8.274], [1.14, 6.183, 2.917], [2.99, 1.244, 1.33], [8.855, 9.834, 12.013], [4.036, 3.078, 6.133], [1.166, 12.241, 0.316], [0.243, 7.737, 9.976], [6.056, 7.955, 13.189], [7.841, 12.122, 8.608], [1.584, 1.565, 8.867], [7.735, 2.997, 0.059], [6.07, 9.18, 5.581], [10.09, 0.113, 1.215], [11.672, 3.168, 0.809], [2.415, 6.351, 12.573], [12.705, 0.389, 7.475], [4.782, 5.18, 1.389], [11.778, 8.488, 7.476], [9.604, 7.837, 6.224], [4.206, 10.507, 1.778], [3.361, 13.097, 12.18], [4.493, 0.814, 5.041], [10.649, 5.435, 1.159], [4.516, 13.198, 9.946], [13.024, 11.989, 1.143], [0.49, 8.953, 4.853], [7.064, 12.529, 4.426], [0.189, 0.447, 5.533], [6.563, 13.607, 1.181]], "Te": [[1.025, 14.108, 12.705], [10.752, 2.035, 6.791], [1.478, 3.19, 6.796], [10.141, 5.297, 5.52], [9.51, 2.383, 2.371], [4.811, 0.467, 13.666], [2.899, 13.728, 7.973], [11.032, 8.677, 3.563], [12.452, 1.406, 4.016], [3.821, 7.267, 10.498], [0.064, 7.782, 1.209], [5.48, 10.932, 9.169], [8.339, 7.062, 8.549], [8.362, 14.233, 13.535], [12.364, 0.273, 14.227], [2.755, 12.93, 2.327], [9.433, 3.851, 12.395], [4.578, 11.072, 4.663], [1.588, 9.81, 9.276], [9.811, 12.385, 2.947], [5.373, 3.942, 8.371], [5.175, 2.093, 2.706], [7.086, 0.699, 5.835], [12.356, 10.429, 13.279], [2.984, 2.517, 10.833], [2.924, 10.719, 13.193], [6.523, 0.603, 10.457], [8.18, 10.721, 6.193], [13.443, 12.443, 4.331], [5.256, 4.261, 13.017], [2.151, 4.582, 1.122], [3.927, 7.664, 0.398], [13.771, 7.152, 6.432], [6.943, 7.597, 3.669]]}}, "structure_relaxed_by_dft": {"cubic_cell_side_angstrom": 14.254, "positions_angstrom": {"As": [[9.429, 3.108, 8.787], [6.523, 11.133, 0.741], [8.799, 10.407, 1.543], [10.315, 2.028, 10.819], [0.352, 7.919, 12.37], [12.07, 8.459, 9.835], [12.809, 4.809, 8.771], [12.939, 10.824, 7.304], [11.368, 7.368, 13.975], [2.618, 7.827, 3.905], [13.578, 3.809, 12.611], [9.999, 11.445, 13.727], [8.009, 7.624, 0.345], [13.459, 9.404, 2.698], [11.407, 6.17, 10.276], [4.273, 4.972, 4.566], [13.798, 11.704, 9.346], [11.229, 12.225, 9.958], [0.789, 11.002, 5.995], [13.663, 0.869, 9.762], [9.544, 10.424, 9.753], [6.11, 6.296, 11.396], [6.758, 5.238, 4.82], [13.648, 2.983, 2.606], [13.56, 4.839, 4.268], [6.395, 10.347, 12.6], [3.138, 6.642, 6.004], [8.194, 5.347, 1.31], [11.229, 12.677, 7.517], [9.324, 7.506, 12.521], [4.877, 7.896, 7.218], [0.888, 5.573, 9.166]], "Ge": [[11.485, 6.025, 3.399], [1.357, 4.501, 11.396], [12.789, 6.162, 12.343], [12.618, 2.995, 10.448], [6.493, 6.055, 7.142], [7.258, 1.952, 8.331], [1.191, 5.938, 3.048], [2.821, 1.106, 1.528], [8.879, 9.964, 12.123], [4.013, 3.084, 6.148], [1.2, 11.973, 0.4], [0.191, 7.867, 9.966], [6.037, 7.956, 13.202], [7.892, 12.148, 8.654], [1.55, 1.619, 8.868], [7.723, 3.143, 14.195], [6.192, 9.153, 5.54], [9.927, 0.18, 1.059], [11.6, 3.149, 1.234], [2.39, 6.536, 12.391], [12.757, 0.402, 7.486], [4.743, 4.968, 1.312], [11.764, 8.567, 7.386], [9.572, 7.862, 6.171], [4.314, 10.398, 1.988], [3.341, 13.001, 12.221], [4.469, 0.772, 5.185], [10.634, 5.441, 1.052], [4.476, 13.171, 9.945], [13.093, 11.612, 1.229], [0.574, 8.923, 4.752], [7.088, 12.624, 4.53], [0.268, 0.373, 5.549], [6.515, 13.661, 1.139]], "Te": [[0.916, 13.79, 12.743], [10.789, 2.054, 6.775], [1.442, 3.236, 6.759], [10.128, 5.307, 5.503], [9.38, 2.291, 2.508], [4.61, 0.496, 13.778], [2.851, 13.764, 7.978], [11.107, 8.688, 3.583], [12.438, 1.203, 4.049], [3.887, 7.252, 10.364], [0.076, 7.448, 1.243], [5.517, 10.923, 9.115], [8.361, 7.116, 8.55], [8.237, 14.196, 13.37], [12.111, 0.946, 14.082], [2.785, 12.682, 2.429], [9.433, 4.004, 12.303], [4.669, 11.112, 4.769], [1.578, 10.055, 9.566], [9.78, 12.538, 2.902], [5.389, 3.961, 8.394], [5.061, 2.029, 2.788], [7.13, 0.87, 5.87], [12.394, 10.453, 13.174], [2.992, 2.551, 10.83], [3.047, 10.606, 13.27], [6.496, 0.574, 10.436], [8.287, 10.746, 6.177], [13.577, 12.413, 4.34], [5.339, 4.208, 12.896], [2.086, 4.338, 1.132], [3.826, 7.423, 0.288], [13.792, 7.229, 6.415], [6.96, 7.562, 3.61]]}}, "run_times": ["melt and quench on a learned NEP in LAMMPS, and an anneal on PET-MAD-S 1.6, 6 runs (100 atoms): 931 to 1,310 s each on 4 vCPUs (AMD EPYC).", "r²SCAN+rVV10 relaxation in VASP, 6 runs (100 atoms): 529 to 937 s each on 16 vCPUs (AMD EPYC, Intel Xeon).", "r²SCAN response to a field in VASP, 3 runs (100 atoms): 1,293 to 2,306 s each on 16 vCPUs (AMD EPYC, Intel Xeon).", "r²SCAN+rVV10 force constants in VASP, 3 runs (100 atoms): 515 to 688 s each on 16 vCPUs (AMD EPYC).", "r²SCAN+rVV10 elastic constants in VASP, 6 runs (100 atoms): 848 to 1,078 s each on 16 vCPUs (AMD EPYC, Intel Xeon).", "HSE06 levels in VASP, 4 runs (100 atoms): 180 to 231 s each on 16 vCPUs (AMD EPYC, Intel Xeon).", "r²SCAN optical spectrum in VASP, 4 runs (100 atoms): 348 to 593 s each on 16 vCPUs (AMD EPYC, Intel Xeon).", "r²SCAN response to a field in VASP, with no result: 90 s on 16 vCPUs (AMD EPYC)."]}